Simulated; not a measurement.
{"formula": "TlMgTiBr6", "space_group": "Cc", "property": "magnetic ground state among collinear orders", "method": {"name": "r²SCAN+U+rVV10 (U = 1.4 eV on Ti)", "program": "dft", "known_error": "On oxides and halides with a U in our tests, it told rightly whether a magnet has a net moment or is an antiferromagnet in 158 of 184, missed measured ordered moments by 0.3 μB on average, and gave an order to 10 of 11 that really have none. Its competing phases and elements may have used any of our builds. Put on one zero, their energies agreed within 0.13 meV per atom in nine of ten, but about one magnetic run in fifty ended in another state."}, "notes": ["The moments are spins alone, and a site's is that within a sphere whose radius is about 0.4 of its atom's shortest bond.", "The values with spin–orbit coupling rest on a further run, with no atom moved and the spins started along c. All the others leave it out.", "The crystal's structure is within 0.1 Å of space group P-31c.", "In our tests on five chlorides and bromides, the gap in r²SCAN with a U was up to 1.5 eV too narrow.", "A U can give moments to a compound with one d electron that really has none, as it does the metal SrVO₃, and VO₂, whose ions really pair.", "With a U, an order of the d orbitals can distort a crystal far more than it really does."], "caution": "Some of these results are doubtful; see the notes after them.", "structure": {"cell": {"a": 6.832, "b": 11.844, "c": 14.054, "beta": 90.09}, "sites": [["Tl", "4a", 0, 0.0005, 0], ["Mg", "4a", 0.0058, 0.335, 0.75], ["Ti", "4a", 0.0016, 0.3329, 0.25], ["Br", "4a", 0.126, 0.4968, 0.1408], ["Br", "4a", 0.1837, 0.1876, 0.1438], ["Br", "4a", 0.1944, 0.1849, 0.6428], ["Br", "4a", 0.3118, 0.3142, 0.3566], ["Br", "4a", 0.3187, 0.3111, 0.8593], ["Br", "4a", 0.3748, 0.0049, 0.8567]], "relaxed_in": "r²SCAN+U+rVV10 (U = 1.4 eV on Ti)", "starting_structure": "a calculated one from the Alexandria database"}, "values": {"magnetic_order": "ferromagnetic", "kind_of_order_is_decided_in_this_method": false, "net_moment_μB_per_formula_unit": 1.0, "magnetisation_T": 0.041, "site_moments_μB": {"Ti": 0.89}, "with_spin_orbit": {"sizes_of_spin_moments_μB": {"Ti": 0.89}, "net_spin_moment_μB_per_formula_unit": 1.0}, "without_it_on_the_same_k_points": {"sizes_of_spin_moments_μB": {"Ti": 0.89}, "net_spin_moment_μB_per_formula_unit": 1.0}, "list_of_orders": [{"order": "spins opposed in 2/3 of the Ti–Ti pairs at 6.83 Å and all at 8.05 Å", "energy_meV_per_magnetic_atom": -0.1}, {"order": "spins opposed in 2/3 of the Ti–Ti pairs at 6.83 Å and half at 8.05 Å", "energy_meV_per_magnetic_atom": -0.1}, {"order": "spins opposed in 2/3 of the Ti–Ti pairs at 6.83 Å and none at 8.05 Å", "energy_meV_per_magnetic_atom": 0.0}, {"order": "parallel spins", "energy_meV_per_magnetic_atom": 0}]}, "ground_state": {"method": "r²SCAN+U+rVV10", "program": "dft", "energy_above_hull_meV_per_atom": 35}, "notes_on_the_results": {"notes": ["By their coarse meshes of k-points, the list's energies can be several meV off.", "The lowest orders that were compared lie within 1 meV per magnetic atom of each other, so in this method the crystal would order only below about 10 K, if at all, unless other pairs of spins couple more strongly.", "The crystal's relaxation began in space group P-31c with 18 atoms in the primitive cell, and didn't keep that symmetry.", "The magnetic order is undecided, since the lowest states are too close to rank with confidence. One of them has opposed spins and no net moment, and the values are for another.", "No state is clearly lower than this one, of those found from 11 collinear starts. The list's distances and energies, per Ti, are from rougher runs with fewer k-points, on the structure relaxed from parallel spins. With the full k-points, and relaxed only where that promised a gain, the best other state lies 0.1 meV per Ti lower. That is so slight that parallel spins are shown by convention. The gap depends on the order: in r²SCAN+U+rVV10 and on the same k-points, another state, with opposed spins and no net moment, has a gap that is 0.15 eV wider. The list leaves out further states, from +0.1 up.", "The electrons with a U may settle in several states, and this is the lowest that a search found in this cell. The orbitals with a U have less symmetry than the starting structure, and the atoms were free to follow."]}}